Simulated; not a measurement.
{"formula": "Ag2P3", "space_group": "C2/m", "property": "self-trapping of a carrier as a small polaron", "of": {"carrier": "electron"}, "method": {"name": "r²SCAN supercell at one k-point, searched from several distortions in PBEsol, with the carrier's self-interaction avoided by taking its energy from an orbital of the distorted, neutral cell and its forces from a run with a twentieth of it", "program": "VASP 6.6.1, with our DFT code for the permittivities", "known_error": "In 34 cases in oxides and halides, of which only three were free holes, it agreed with measurement on whether a carrier traps itself."}, "notes": ["A starting distortion around a single atom was calculated for Ag, and for no other element."], "values": {"trapping_energy_eV": 0.0}, "structure": {"cell": {"a": 5.984, "b": 14.839, "c": 4.681, "beta": 109.64}, "sites": [["Ag", "4e", 0.25, 0.25, 0], ["Ag", "4h", 0, 0.1007, 0.5], ["P", "4i", 0.32, 0, 0.0256], ["P", "8j", 0.1698, 0.3814, 0.6846]], "relaxed_in": "r²SCAN", "starting_structure": "a calculated one, made by putting other elements into a structure from the Materials Project or the Crystallography Open Database and relaxing it with the learned potential PET-OMat"}, "ground_state": {"method": "r²SCAN", "program": "our DFT code", "energy_above_hull_meV_per_atom": 14, "magnetic_order": "none"}, "notes_on_the_results": {"notes": ["The supercell has 50 atoms, and its images lie 9.8 Å apart. In that cell, at one mean-value k-point, away from Γ, VASP relaxed four starting distortions with PBEsol, in which none bound the electron, and then the likeliest of them with r²SCAN. In r²SCAN, at that k-point, the undistorted cell's lowest empty orbital is 57% on P and 43% on Ag, counting only what lies within spheres about the atoms, which would miss much of it if it is s-like.", "No self-trapped electron was found. From the likeliest starting structure it spread too far to count as localised in both functionals, even when the forces that it exerts on the atoms were artificially increased. So the trapping energy is given as 0. A large polaron, wider than the cell, isn't ruled out.", "The remaining notes are on the crystal's structure and ground state.", "At its size, the gap in r²SCAN is typically 20 to 40% too narrow, by our tests, and can be under half the real one."]}, "run_times": {"this_property": ["Our DFT code, r²SCAN single point (10 atoms, 48 k-points): 8 s on 4 vCPUs (Intel Xeon Platinum 8488C).", "Our DFT code, r²SCAN DFPT Γ-point phonons, permittivity and Born charges with their ground state (10 atoms, 135 k-points, further k-points of its own for the field's response): 67 s on 16 vCPUs (AMD EPYC)."]}}